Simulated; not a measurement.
{"property": "XPS core-level shifts at a defect", "host": "α-quartz SiO₂", "formula": "SiO2", "space_group": "P3_221", "defect": "B on a site of Si next to P on a site of Si", "symbol": "B_Si–P_Si(0)", "charge": 0, "series": ["Core-level shifts of B in α-quartz SiO₂", "Core-level shifts of P in α-quartz SiO₂", "Core-level shifts of the host's atoms around a guest on a site of Si next to P on a site of Si in α-quartz SiO₂"], "method": "Every value is calculated by DFT, and not measured, in the plane-wave PAW program VASP 6.6.1. The cell has 144 sites, on a lattice from r²SCAN in our DFT code, with one mean-value k-point, a cutoff of 410 eV and the PAW files B_GW, O, P_GW and Si_GW. The start is the lowest state of this charge in an earlier search of many sites, shapes and spins, in r²SCAN and HSE06. Its relaxation is in the meta-GGA r²SCAN, as a closed shell. That state's bonds, charges and core levels are used to choose at most three atoms, within 5.5 Å of the defect. On that structure, r²SCAN, the screened hybrid HSE06 and the GGA PBEsol give each one's binding energy as the difference of two total energies (ΔSCF), without and with a whole core hole. Its electron leaves the cell, the valence electrons relax, and the atoms and the other core electrons are held. The hole has no spin, and there is no spin–orbit coupling. Such an energy holds a constant of the PAW file, so only its shift is given, from a reference in the same supercell. Our own code aligns each cell with the perfect one by its far atoms' core levels, and takes out the potential of a charged defect's images, as Kumagai and Oba's point charges (Phys. Rev. B 89, 195205) in the crystal's calculated static permittivity. Bader charges are from critic2, with the smooth valence density summed in the whole density's basins, so they can differ from all-electron ones. The warm-ups start from neutral atoms' density, which in a charged cell draws a harmless warning from VASP's mixer (BRMIX).", "definitions": "A positive shift is to a higher binding energy. It's that between two peaks of one sample, with one Fermi level, in the limit of few defects. A defect that moves the Fermi level also moves all the peaks together, which isn't counted. A charged defect's own potential is counted, with no screening by free carriers or by a nearby defect of the other sign. The initial-state part is from the Kohn–Sham core level in the ground state, and the screening part is the rest, which is negative where the electrons screen the hole better than at the reference. The final state is the one that an SCF with a closed shell reached, and there are no satellites, widths or intensities. Few atoms lie beside a dilute defect, so a shift doesn't show that its peak could be seen. A small v is a vacancy.", "lab_check": "This method missed its lab check, whose mark was a mean miss of 25%. On 36 shifts of a host's atom with one or two known bonds changed, r²SCAN's mean miss was 0.63 eV, or 56% of the measured shifts' mean size (59% in HSE06 and 52% in PBEsol). Of the 34 that were measured at 0.3 eV or more, it gave 33 the right sign and 1 almost no shift, but it gave the smaller shift of Si–H in silicon the wrong sign. All are lines of O, C, Si, Ge or As, so no metal's line was checked, and none was measured at a lone defect in a bulk crystal. They are of the same bond at a surface, at an interface or in a film, where its strain, screening and charge differ. Our shift was too large in 13 of the 14 where our defect was charged (mostly O–H), and too small in 15 of the 22 where it was neutral. On 6 shifts between two forms of a guest, mostly in heavily doped or implanted samples, r²SCAN's mean miss was 2.55 eV (89%), with every sign right. Most of that miss is from two shifts in SiO₂ between forms of opposite charge, which it made about 2.5 times too large.", "known_error": "In our tests in r²SCAN, a cell about twice as large moved 35 shifts at 16 charged defects by a mean 0.02 eV (1.5% of their mean size) and at most 0.08, and 12 shifts at 6 neutral ones by a mean 0.04 eV (6%) and at most 0.15, at a deep defect in silicon. A cutoff of 600 eV with harder PAW files for the light elements moved 20 shifts by a mean 0.01 eV (0.7%). Like atoms' core levels in the perfect cells differ by up to 0.04 eV, and mostly by under 0.01, so a shift of under 0.1 eV means little. Searching 61 defects again, with three times the random moves, found a lower state at 7 of their 183 stable charges (4%).", "notes": ["In our test on one pair of gas molecules, the frozen core of this PAW file for B made the B 1s shift 7% larger than all-electron ΔSCF's in PySCF.", "In our tests on a few gas molecules, the frozen core of this PAW file for P made P 2p shifts about 8% larger than all-electron ΔSCF's in PySCF."], "lines": [{"line": "B 1s", "atom": "B1", "which": "the defect's own B", "neighbours_in_r²SCAN": "3 O at 1.37 to 1.38 Å", "Bader_charge_in_r²SCAN_e": 2.41, "against": "the line of B_Si(-1) in the same crystal", "shift_eV": {"r²SCAN": 1.39, "HSE06": 1.45, "PBEsol": 1.27}, "agreement_between_methods": "The three methods agree on the sign. They span 0.18 eV, or 13% of their mean size.", "parts_in_r²SCAN_eV": {"initial_state": 1.36, "screening": 0.03}, "alignment_and_images_included_in_r²SCAN_eV": 0.72, "reference_sites_in_r²SCAN": [{"neighbours": "4 O at 1.47 to 1.48 Å", "Bader_charge_e": 2.43}]}, {"line": "P 2p", "atom": "P2", "which": "the defect's own P", "neighbours_in_r²SCAN": "4 O at 1.46 to 1.58 Å", "Bader_charge_in_r²SCAN_e": 3.76, "against": "the line of P_Si(+1) in the same crystal", "shift_eV": {"r²SCAN": -2.4, "HSE06": -2.42, "PBEsol": -2.33}, "agreement_between_methods": "The three methods agree on the sign. They span 0.09 eV, or 4% of their mean size.", "parts_in_r²SCAN_eV": {"initial_state": -2.39, "screening": -0.01}, "alignment_and_images_included_in_r²SCAN_eV": -0.81, "reference_sites_in_r²SCAN": [{"neighbours": "4 O at 1.53 Å", "Bader_charge_e": 3.82}]}, {"line": "O 1s", "atom": "O6", "which": "the O whose bonds the defect changes most, or one of several such, which is on or near a site of its own, 1.5 Å from the nearest part of the defect", "neighbours_in_r²SCAN": "1 P at 1.46 Å", "Bader_charge_in_r²SCAN_e": -1.47, "against": "the line of O in the perfect crystal", "shift_eV": {"r²SCAN": -1.34, "HSE06": -1.34, "PBEsol": -1.29}, "agreement_between_methods": "The three methods agree on the sign. They span 0.05 eV, or 4% of their mean size.", "parts_in_r²SCAN_eV": {"initial_state": -1.1, "screening": -0.24}, "alignment_and_images_included_in_r²SCAN_eV": -0.08, "reference_sites_in_r²SCAN": [{"neighbours": "2 Si at 1.61 to 1.62 Å", "Bader_charge_e": -1.62}]}], "structure_in_r²SCAN": {"shape": "One B lies 0.54 Å from a 4-fold site of Si, with 3 O at 1.37 to 1.38 Å. One P lies on a 4-fold site of Si, with 4 O at 1.46 to 1.58 Å. Those two atoms are 3.55 Å apart.", "largest_force_eV_per_Å": 0.03, "nearest_and_most_shifted_atoms": {"columns": "atom, x, y and z (Å from the defect's middle), Bader charge (e), and initial-state shift (eV; B 1s, O 1s, P 2p and Si 2p) from its own site in the perfect crystal, or for one of the defect's own atoms from its reference", "rows": ["B1 -0.514 1.299 1.099 +2.41 +1.36", "P2 0.514 -1.299 -1.099 +3.76 -2.39", "O3 -0.954 2.273 0.237 -1.61 -0.36", "O4 0.824 1.274 1.418 -1.61 -0.37", "O5 -1.391 0.570 1.881 -1.61 -0.30", "O6 -0.374 -0.256 -0.581 -1.47 -1.10", "O7 -0.269 -2.502 -1.717 -1.60 +0.85", "O8 1.464 -1.925 -0.017 -1.58 +0.87", "O9 1.490 -0.817 -2.240 -1.58 +0.89", "Si10 -2.875 0.690 2.494 +3.23 -0.10", "Si11 1.861 0.715 2.517 +3.23 -0.13", "Si12 -1.846 2.839 -0.971 +3.24 -0.11", "Si13 1.976 0.623 -2.884 +3.23 +0.36", "O14 -0.954 3.511 3.166 -1.61 -0.04", "Si15 1.980 -3.319 0.680 +3.23 +0.42", "Si16 -0.426 -3.615 -2.913 +3.23 +0.37"]}, "references": {"B_Si(-1)": "One B lies on a 4-fold site of Si, with 4 O at 1.47 to 1.48 Å.", "P_Si(+1)": "One P lies on a 4-fold site of Si, with 4 O at 1.53 Å."}, "primitive_cell_Å": ["4.9192 0.0000 0.0000", "-2.4596 4.2602 0.0000", "0.0000 0.0000 5.4160"], "supercell_matrix": [[-2, 1, 0], [-2, -3, 0], [2, 1, 2]], "nearest_image_Å": 13}, "run_times": ["r²SCAN relaxation in VASP, with core levels and a triplet's single point (144 atoms): 1,156 s on 16 vCPUs (AMD EPYC).", "r²SCAN relaxation of the perfect cell in VASP, with core levels and Bader charges (144 atoms): 271 s on 16 vCPUs (Intel Xeon).", "r²SCAN relaxation in VASP, with core levels, a triplet's single point and Bader charges, 2 runs (144 atoms): 1,030 to 1,064 s each on 16 vCPUs (AMD EPYC).", "r²SCAN single point in VASP, and its Bader charges in critic2, 4 runs (144 atoms): 191 to 223 s each on 16 vCPUs (AMD EPYC, Intel Xeon).", "r²SCAN single points without a core hole and with each, in VASP, from a semilocal warm-up, 4 runs (144 atoms): 248 to 450 s each on 16 vCPUs (AMD EPYC).", "HSE06 single point without a core hole, in VASP, from a semilocal warm-up, 4 runs (144 atoms): 470 to 911 s each on 16 vCPUs (AMD EPYC).", "HSE06 single point with a core hole, in VASP, from a semilocal warm-up, 6 runs (144 atoms): 584 to 1,044 s each on 16 vCPUs (AMD EPYC).", "PBEsol single points without a core hole and with each, in VASP, from a semilocal warm-up, 4 runs (144 atoms): 157 to 247 s each on 16 vCPUs (AMD EPYC).", "PBEsol single point without a core hole, in VASP, from a semilocal warm-up (144 atoms): 74 s on 16 vCPUs (Intel Xeon)."]}